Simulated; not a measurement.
{"formula": "Mg4Rh3Cu", "space_group": "I4/mmm", "property": "surface energy and work function", "of": {"face": "(1 0 1)", "terminations": ["Mg, with Rh at 0.50 Å, Mg at 1.01 Å and Rh at 1.54 Å beneath it as cut", "Cu, with Mg at 0.53 Å beneath it as cut"]}, "method": {"name": "r²SCAN on a slab", "program": "dft", "known_error": "In our r²SCAN tests, work functions were 0.2 eV too low on average and up to 0.7 (37 faces of 16 crystals), and five elements' mean surface energies within 21% of measurement; compounds' are untested."}, "notes": ["The surface stress is rough: in our test on one face of a metal, it went from 0.8 to 1.9 N/m with the mesh and the thickness.", "The cut breaks 21.0 Mg–Rh (2.65 to 2.70 Å), 17.5 Mg–Mg (3.10 to 3.14 Å), 14.0 Mg–Cu (2.70 Å), 10.5 Rh–Cu (3.07 to 3.10 Å) and 7.0 Rh–Rh (3.10 Å) bonds per nm², for the two new faces together.", "The slab's two sides differ, so its energy and stress are their means, and any pair of numbers is in the order of the terminations.", "The slab is bare and stoichiometric. A learned potential (PET-OMat) chose its cut and starting positions, from which r²SCAN relaxed it, with its middle held. A reconstruction may have been missed, and no other thickness was tried."], "values": {"mean_surface_energy_J_per_m2": 1.68, "work_function_eV": [3.84, 4.13], "mean_tensile_surface_stress_averaged_over_directions_N_per_m": 1.3, "outer_atoms_move_out_from_slab_middle_A": [{"Mg": -0.06}, {"Cu": -0.37}]}, "structure": {"cell": {"a": 4.377, "c": 12.322}, "sites": [["Mg", "8g", 0, 0.5, 0.1276], ["Rh", "2a", 0, 0, 0], ["Rh", "4e", 0, 0, 0.2508], ["Cu", "2b", 0, 0, 0.5]], "relaxed_in": "r²SCAN", "starting_structure": "a calculated one from the Alexandria database", "slab": {"atoms": 24, "thickness_A": 12.4, "surface_cell": {"a": 4.38, "b": 6.89, "gamma": 108.5}}}, "ground_state": {"method": "r²SCAN", "program": "dft", "energy_above_hull_meV_per_atom": 2, "magnetic_order": "none"}, "notes_on_the_results": {"notes": ["Another cut of this face gives 1.64 J/m²."]}, "run_times": {"this_property": ["The learned potential PET-OMat, first guess at the structure, which DFT may not use (8 atoms): 7 s on 4 vCPUs (AMD EPYC).", "The learned potential PET-OMat, screening and relaxations of candidate slabs, 4 runs (at most 112 atoms): from 31 s (1 face) to 2.6 min (14 faces) on 16 vCPUs, summing to 4.3 min.", "r²SCAN relaxation in a fixed cell, 4 runs (cell with vacuum, 4 steps): from 31 s (24 atoms, 81 k-points) to 1.8 min (48 atoms, 30 k-points) on 16 vCPUs (Intel Xeon), summing to 4.0 min.", "r²SCAN single point, 5 runs: from 51 s (24 atoms, 169 k-points, cell with vacuum) to 2.4 min (48 atoms, 56 k-points, cell with vacuum) on 16 vCPUs (Intel Xeon), summing to 7.7 min.", "r²SCAN single point, 3 runs (8 atoms): from 66 s (1,859 k-points) to 2.0 min (1,664 k-points) on 4 vCPUs (Intel Xeon), summing to 4.4 min.", "Together these used 4.6 vCPU-hours.", "These runs were for 4 cuts of its faces together."]}}